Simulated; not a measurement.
{"formula": "CaLa2P", "space_group": "R-3m", "property": "a calculation that gave no result", "of": {"calculation": "magnetocrystalline anisotropy", "settings": {"functional": "r2SCAN", "self-consistent": false}}, "method": {"name": "magnetocrystalline anisotropy, for the crystal as relaxed in r²SCAN+rVV10", "program": "dft"}, "caution": "The crystal's structure or ground state is in some doubt; see the notes after the results.", "structure": {"cell": {"a": 4.126, "c": 29.518}, "sites": [["Ca", "3a", 0, 0, 0], ["La", "6c", 0, 0, 0.2236], ["P", "3b", 0, 0, 0.5]], "relaxed_in": "r²SCAN+rVV10", "starting_structure": "a calculated one from the Alexandria database"}, "ground_state": {"method": "r²SCAN+rVV10", "program": "dft", "energy_above_hull_meV_per_atom": 61, "magnetic_order": "antiferromagnetic"}, "notes_on_the_results": {"notes": ["The anisotropy is not settled, since the spins' response to spin–orbit coupling could not be solved.", "The remaining notes are on the crystal's structure and ground state.", "Only some starts reach its moments, and DFT often gives such a metal moments that the real one lacks, so this one's may not be real."]}, "run_times": {"this_calculation": ["r²SCAN single point with force-theorem magnetic anisotropy, stopped by an error (8 atoms, 169 k-points, spin-polarised): 38 s on 16 vCPUs (Intel Xeon)."]}}